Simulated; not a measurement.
{"formula": "Mo3Se2S2", "space_group": "P1", "property": "Bader charges", "method": {"name": "r²SCAN, with Bader's analysis of the density", "program": "our DFT code", "known_error": "In our tests on over 100 crystals, our DFT code's and VASP's mean charges of an element differed by 0.01 e in the median, and by about 0.3 e at most, in perchlorates, where our DFT code's match a calculation with all the electrons."}, "notes": ["Sites are numbered by element in the order of the structure's list, and are given only where an element's atoms differ by 0.05 e or more.", "A Bader charge is not an oxidation state: in a salt it's usually smaller, and in an alloy it also counts how the atoms share the space.", "Our own script averages the atoms' charges, and gives any maximum of the density on a bond between two like atoms of a non-metal or metalloid to those atoms.", "Electrons between the atoms, as in an electride, count as an atom's unless the density has a maximum there."], "caution": "The crystal's structure or ground state is in some doubt; see the notes after the results.", "values": {"mean_charges_e": {"Mo": 0.99, "Se": -0.62, "S": -0.86}, "charges_of_unlike_sites_e": {"Mo1": 0.96, "Mo2": 1.02, "Mo3": 0.95, "Mo4": 0.97, "Mo5": 1.04, "Mo6": 0.99, "Se1": -0.66, "Se2": -0.58, "Se3": -0.67, "Se4": -0.58}, "mean_basin_volumes_Å3": {"Mo": 13.6, "Se": 27.8, "S": 23.1}}, "structure": {"cell": {"a": 6.551, "b": 6.592, "c": 6.627, "alpha": 92.48, "beta": 92.67, "gamma": 92.75}, "sites": [["Mo", "1a", 0, 0, 0], ["Mo", "1a", 0.0531, 0.3858, 0.22], ["Mo", "1a", 0.2285, 0.0477, 0.3633], ["Mo", "1a", 0.6906, 0.1379, 0.182], ["Mo", "1a", 0.8511, 0.799, 0.3268], ["Mo", "1a", 0.9108, 0.1813, 0.5492], ["Se", "1a", 0.0739, 0.8444, 0.6502], ["Se", "1a", 0.2532, 0.3904, 0.5561], ["Se", "1a", 0.3339, 0.2194, 0.0289], ["Se", "1a", 0.6584, 0.7916, 0.9874], ["S", "1a", 0.1705, 0.7325, 0.1691], ["S", "1a", 0.5872, 0.9786, 0.4942], ["S", "1a", 0.7381, 0.4509, 0.3836], ["S", "1a", 0.8532, 0.3167, 0.9019]], "relaxed_in": "r²SCAN", "starting_structure": "a calculated one from the Alexandria database"}, "ground_state": {"method": "r²SCAN", "program": "our DFT code", "energy_above_hull_meV_per_atom": 41, "magnetic_order": "antiferromagnetic", "kind_of_order_is_decided_in_this_method": false}, "notes_on_the_results": {"notes": ["The remaining notes are on the crystal's structure and ground state.", "The magnetic order is undecided, since the lowest states are too close to rank with confidence. DFT often gives a metal weak moments that the real one lacks, so this one's may not be real."]}, "run_times": {"this_property": ["Our DFT code, r²SCAN single point with Bader charges (28 atoms, 180 k-points, spin-polarised): 13 min on 16 vCPUs (AMD EPYC)."]}}